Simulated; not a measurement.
{"formula": "Pd4Pt7In", "space_group": "P-1", "property": "magnetic ground state among collinear orders", "method": {"name": "r²SCAN", "program": "dft", "known_error": "On metals with no moment on V to Ni or in an f shell in our tests, it told rightly whether a magnet has a net moment or is an antiferromagnet in 4 of 7, gave moments to 7 of 18 that have no magnetic order, and made weak magnets' moments several times too large. Its competing phases and elements may have used any of our builds. Put on one zero, their energies agreed within 0.13 meV per atom in nine of ten, but about one magnetic run in fifty ended in another state."}, "notes": ["The moments are spins alone, and a site's is that within a sphere whose radius is about 0.4 of its atom's shortest bond.", "A label such as Pd1 counts that element's sites, in the structure's order.", "The values with spin–orbit coupling rest on a further run, with no atom moved and the spins started along c. All the others leave it out."], "caution": "Some of these results are doubtful; see the notes after them.", "structure": {"cell": {"a": 4.826, "b": 5.575, "c": 7.109, "alpha": 91.12, "beta": 103.17, "gamma": 89.97}, "sites": [["Pd", "2i", 0.2232, 0.0022, 0.6678], ["Pd", "2i", 0.2787, 0.7509, 0.3314], ["Pt", "1a", 0, 0, 0], ["Pt", "2i", 0.2262, 0.5029, 0.6634], ["Pt", "2i", 0.2756, 0.2488, 0.3323], ["Pt", "2i", 0.4983, 0.7529, 0.9966], ["In", "1c", 0, 0.5, 0]], "relaxed_in": "r²SCAN", "starting_structure": "a calculated one from the Alexandria database"}, "values": {"magnetic_order": "ferromagnetic", "kind_of_order_is_decided_in_this_method": false, "net_moment_μB_per_formula_unit": 2.65, "magnetisation_T": 0.17, "site_moments_μB": {"Pd1": 0.22, "Pd2": 0.22, "Pt1": 0.24, "Pt2": 0.29, "Pt3": 0.32, "Pt4": 0.2}, "spin_polarisation_at_fermi_level_percent": -21, "with_spin_orbit": {"sizes_of_spin_moments_μB": {"Pd": 0.0, "Pt": 0.0}, "net_spin_moment_μB_per_formula_unit": 0.0}, "without_it_on_the_same_k_points": {"sizes_of_spin_moments_μB": {"Pd": 0.19, "Pt": {"from": 0.17, "to": 0.28}}, "net_spin_moment_μB_per_formula_unit": 2.29}, "list_of_orders": [{"order": "parallel spins", "energy_meV_per_magnetic_atom": 0}, {"order": "no moments", "energy_meV_per_magnetic_atom": 3.0}]}, "ground_state": {"method": "r²SCAN", "program": "dft", "energy_above_hull_meV_per_atom": 60}, "notes_on_the_results": {"notes": ["By their coarse meshes of k-points, the list's energies can be several meV off.", "The polarisation is averaged over about 0.1 eV, and is negative since it favours the minority spin.", "The magnetic order is undecided, since the lowest states are too close to rank with confidence. One of them has no moments, and the values are for another. DFT often gives a metal weak moments that the real one lacks, so this one's may not be real.", "This is the lowest state found from ten collinear starts. The list's distances and energies, per Pd or Pt atom, are from rougher runs with fewer k-points, on the structure relaxed from parallel spins. With the two compared states relaxed and with the full k-points, the best other state lies 1.8 meV per Pd or Pt atom higher.", "Its states at the Fermi level have no value with spin–orbit coupling, since the ground state and the further runs with it and without it don't all have the same net moment, which may or may not be the coupling's doing.", "The moments vanish in a run with spin–orbit coupling, so the magnetic order that is given may exist only without it."]}}